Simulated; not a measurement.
{"formula": "CsAlO2", "space_group": "Fd-3m", "property": "effective masses", "method": {"name": "r²SCAN without spin–orbit coupling or phonons, as the bare bands' conductivity masses, averaged over each edge's carriers at 300 K", "program": "The DFT code and BoltzTraP2 26.3.1", "known_error": "In our tests against HSE06 with spin–orbit coupling, r²SCAN's mean masses were 8% off for the electrons of 12 semiconductors and 13% off for the holes of nine, which were mostly too light."}, "notes": ["The distance to the next band is the least at one k-point, among the states within 0.1 eV of the edge.", "The remaining notes are on the crystal's structure and ground state.", "The gap in r²SCAN is typically 20 to 30% too narrow, by our tests."], "structure": {"origin_choice": 2, "cell": {"a": 8.126}, "sites": [["Cs", "8a", 0.125, 0.125, 0.125], ["Al", "8b", 0.375, 0.375, 0.375], ["O", "16d", 0.5, 0.5, 0.5]], "relaxed_in": "r²SCAN", "starting_structure": "a measured one from the Crystallography Open Database"}, "values": {"electron_mass_mₑ": 0.36, "electron_density_of_states_mass_mₑ": 0.36, "effective_density_of_conduction_states_at_300_K_per_cm3": 5.3e+18, "conduction_bottom_at": "Γ", "distance_to_the_next_conduction_band_eV": 1.01, "hole_mass_mₑ": 2.0, "hole_density_of_states_mass_mₑ": 10, "effective_density_of_valence_states_at_300_K_per_cm3": 8.3e+20, "valence_top_at": "L", "distance_to_the_next_valence_band_eV": 0.0}, "ground_state": {"method": "r²SCAN", "program": "dft", "energy_above_hull_meV_per_atom": 0, "magnetic_order": "none"}, "run_times": {"this_property": ["r²SCAN single point with band energies, 5 runs (8 atoms, 4×4×4 k-mesh): from 4 s (bands at 20 k-points) to 11 s (bands at 143 k-points) on 4 vCPUs (AMD EPYC), summing to 32 s.", "r²SCAN single point with band energies, 2 runs (8 atoms, 4×4×4 k-mesh, bands at 320 k-points): 6 to 8 s each on 16 vCPUs (AMD EPYC).", "BoltzTraP2, band interpolation and Boltzmann transport (8 atoms, 4 bands, 270 irreducible k-points): 14 s on 4 vCPUs (AMD EPYC).", "Together these used 6.8 vCPU-minutes."]}}